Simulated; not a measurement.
{"formula": "TlInP2Se6", "space_group": "P-1", "property": "relaxed structure and ground state", "method": {"name": "vdW-DF3-opt2", "program": "VASP 6.6.1", "in_general": "The crystal is relaxed with density functional theory in VASP, a plane-wave PAW code, using vdW-DF3-opt2, a nonlocal van der Waals functional, with spin. DFT starts from a learned potential's guess (PET-MAD or PET-OMat) where that lies near the starting structure, and from the starting structure too where the guess goes far. A few collinear magnetic orders are tried wherever a moment survives, and the relaxation keeps the starting symmetry unless such an order lowers it. All this is at 0 K, for perfectly ordered crystals, without zero-point energy, spin–orbit coupling or a Hubbard U. VASP gives the energies, forces and stresses, and our own optimiser moves the atoms and the cell, with the stress corrected for the finite cutoff.", "caveats": ["Spin–orbit coupling, which is left out, may narrow this gap. In our tests on 202 insulators with thallium, pooled over methods from PBE and r²SCAN to hybrids and G₀W₀, it took 0.15 eV off the gap in the median, and up to 1.0."]}, "values": {"volume_Å3_per_atom": 26.28, "density_g_per_cm3": 5.4, "formation_energy_eV_per_atom": -0.251, "band_gap_eV": 1.22, "least_direct_gap_eV": 1.39, "magnetic_order": "none"}, "structure": {"cell": {"a": 6.483, "b": 7.505, "c": 12.194, "alpha": 100.03, "beta": 93.77, "gamma": 114.4}, "sites": [["Tl", "2i", 0.1858, 0.3348, 0.0406], ["In", "2i", 0.291, 0.0617, 0.594], ["P", "2i", 0.0616, 0.6502, 0.2974], ["P", "2i", 0.2004, 0.9493, 0.2454], ["Se", "2i", 0.0676, 0.2932, 0.537], ["Se", "2i", 0.0984, 0.9821, 0.7832], ["Se", "2i", 0.2164, 0.5689, 0.8308], ["Se", "2i", 0.3352, 0.9102, 0.0891], ["Se", "2i", 0.353, 0.5702, 0.318], ["Se", "2i", 0.4699, 0.1684, 0.3918]], "relaxed_in": "vdW-DF3-opt2", "starting_structure": "a measured one from the Crystallography Open Database", "before_relaxation": {"space_group": "P-1", "cell": {"a": 6.431, "b": 7.5, "c": 12.124, "alpha": 100.55, "beta": 93.74, "gamma": 113.45}, "sites": [["Tl", "2i", 0.1888, 0.3281, 0.0387], ["In", "2i", 0.2938, 0.0696, 0.5937], ["P", "2i", 0.066, 0.6531, 0.2967], ["P", "2i", 0.1999, 0.946, 0.2467], ["Se", "2i", 0.0563, 0.285, 0.5373], ["Se", "2i", 0.0946, 0.9807, 0.7765], ["Se", "2i", 0.2043, 0.5604, 0.8306], ["Se", "2i", 0.329, 0.9095, 0.0897], ["Se", "2i", 0.3573, 0.5744, 0.3171], ["Se", "2i", 0.4689, 0.1586, 0.39]]}}, "measured": ["Measured at 175 K: a = 6.431 Å, b = 7.500 Å, c = 12.124 Å, α = 100.55°, β = 93.74° and γ = 113.45° (McGuire et al., Chemistry of Materials, 2005; COD 4000513). The relaxed volume is 0.9% larger. In the measured cell, the relaxed fractional coordinates put every atom within 0.09 Å of its measured place."], "notes_on_the_results": {"notes": ["Relaxed TlInP₂Se₆: space group P-1, 20 atoms in the primitive cell, 26.28 Å³ per atom, 5.40 g/cm³", "Neighbours: Tl has 8 Se at 3.23 to 3.82 Å [1 more Se at 3.94 Å]. In has 6 Se at 2.73 to 2.89 Å [InSe₆ octahedron, angles 78 to 100°]. P1 and P2 have 3 Se at 2.16 to 2.28 Å and 1 P at 2.27 Å. Se1 and Se6 have 1 P at 2.27 to 2.28 Å and 2 In at 2.77 to 2.89 Å. Se2 has 1 P at 2.22 Å, 1 In at 2.73 Å (P–Se–In 101°) and 2 Tl at 3.51 and 3.58 Å. Se3 has 1 P at 2.16 Å and 3 Tl (1 at 3.32, 1 at 3.39 and 1 at 3.81 Å). Se4 has 1 P at 2.17 Å and 2 Tl at 3.23 and 3.82 Å. Se5 has 1 P at 2.22 Å, 1 In at 2.74 Å (P–Se–In 101°) and 1 Tl at 3.40 Å. The shortest Tl–P distance is 3.85 Å and In–In 3.95 Å.", "DFT ends in this structure both from the starting structure and from a learned potential's guess.", "Formation energy: −0.251 eV per atom, from hcp Tl (space group P6_3/mmc), tetragonal In (space group I4/mmm), black P (space group Cmce; measured enthalpies usually start from red P or else from white P, which lies higher) and trigonal Se (space group P3_121).", "Magnetism: no moments survive from a start with parallel spins.", "Band gap (vdW-DF3-opt2): 1.22 eV, indirect, from the zone-boundary point k = (0, 0.5, 0) to a point near k = (0.02, −0.1, 0.41). The least direct gap is 1.39 eV, at a point near k = (−0.46, 0.34, 0.41). Spin–orbit coupling, which is left out, may narrow this gap. In our tests on 202 insulators with thallium, pooled over methods from PBE and r²SCAN to hybrids and G₀W₀, it took 0.15 eV off the gap in the median, and up to 1.0. Here k is in the reciprocal axes of the conventional cell."]}, "run_times": {"this_calculation": ["VASP, vdW-DF3-opt2 single point, 2 runs (20 atoms, 12 k-points, spin-polarised, light settings): 2.3 to 2.7 min each on 32 vCPUs (AMD EPYC).", "The learned potential PET-OMat, finite-difference Hessian to precondition DFT's relaxation, 3 runs (20 atoms): 13 to 14 s each on 4 vCPUs (AMD EPYC), summing to 40 s.", "VASP, vdW-DF3-opt2 relaxation, 3 runs (20 atoms): from 4.5 min (6 k-points, 5 steps) to 16 min (12 k-points, 7 steps) on 32 vCPUs (AMD EPYC), summing to 32 min.", "VASP, vdW-DF3-opt2 single point with band energies (20 atoms, 18 k-points, bands at 260 k-points): 80 min on 32 vCPUs (AMD EPYC).", "Together these used 63 vCPU-hours."]}}